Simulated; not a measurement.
{"formula": "Ag2SnSiTe4", "space_group": "Fmm2", "property": "surface energy and band edges", "of": {"face": "(1 1 1)", "terminations": ["half a plane of Sn, with Te at 1.27 Å beneath it as cut", "half a plane of Sn, with Te at 0.46 Å beneath it as cut"]}, "method": {"name": "r²SCAN+rVV10 on a slab", "program": "dft"}, "notes": ["The cut leaves half of one plane on each side, and a face that ends in a whole plane can have very different values.", "The cut breaks 4.5 Ag–Te (2.80 to 2.81 Å) and 4.5 Sn–Te (2.99 to 3.02 Å) bonds per nm², for the two new faces together.", "The slab's two sides differ, so its energy and stress are their means, and any pair of numbers is in the order of the terminations.", "The slab is bare and stoichiometric. A learned potential (PET-OMat) chose its cut and starting positions, from which r²SCAN+rVV10 relaxed it, with its middle held.", "The values leave out spin–orbit coupling.", "The remaining notes are on the crystal's structure and ground state.", "r²SCAN+rVV10 puts Cu's and Ag's filled d levels too high, so such a compound's gap is typically 0.6 to 1.1 eV too narrow, and can close."], "caution": "Some of these results are doubtful; see the notes after them.", "values": {"mean_surface_energy_J_per_m2": null, "ionisation_energy_eV": null, "electron_affinity_eV": null}, "structure": {"cell": {"a": 8.393, "b": 10.128, "c": 11.712}, "sites": [["Ag", "8b", 0.25, 0.25, 0], ["Sn", "4a", 0, 0, 0.2207], ["Si", "4a", 0, 0, 0.7647], ["Te", "8c", 0, 0.2112, 0.6557], ["Te", "8d", 0.2421, 0, 0.8972]], "relaxed_in": "r²SCAN+rVV10", "starting_structure": "a calculated one from the Alexandria database", "slab": {"atoms": 48, "thickness_A": 17.0, "surface_cell": {"a": 7.2, "b": 12.43, "gamma": 100.7}}}, "ground_state": {"method": "r²SCAN+rVV10", "program": "dft", "energy_above_hull_meV_per_atom": 71, "magnetic_order": "none"}, "notes_on_the_results": {"notes": ["More than 3.5 Å below the face, neighbouring atoms move 0.7 Å against each other as the slab relaxes, so it may no longer be a piece of this crystal. So its figures are unreliable, and none is given as a value."], "on_the_method": {"known_error": "None applies, since it gives no value."}}, "run_times": {"this_property": ["The learned potential PET-OMat, first guess at the structure, which DFT may not use (8 atoms): 7 s on 4 vCPUs (Intel Xeon).", "The learned potential PET-OMat, screening and relaxations of candidate slabs, 3 runs (at most 128 atoms): from 55 s (1 face) to 5.4 min (13 faces) on 16 vCPUs, summing to 8.3 min.", "r²SCAN+rVV10 single point, 15 runs: from 20 s (16 atoms, 90 k-points) to 5.1 min (64 atoms, 45 k-points, cell with vacuum) on 16 vCPUs, summing to 21 min.", "r²SCAN+rVV10 single point, 2 runs: 22 s (8 atoms, 150 k-points) and 1.8 min (24 atoms, 9 k-points, cell with vacuum) on 4 vCPUs.", "r²SCAN+rVV10 relaxation in a fixed cell, 6 runs (cell with vacuum): from 50 s (24 atoms, 16 k-points, 8 steps) to 3.4 min (96 atoms, 4 k-points, 9 steps) on 16 vCPUs, summing to 11 min.", "r²SCAN+rVV10 single point with band energies, 2 runs (cell with vacuum): 56 s (32 atoms, 25 k-points, bands at 20 k-points) and 4.8 min (96 atoms, 9 k-points, bands at 12 k-points) on 16 vCPUs (AMD EPYC).", "r²SCAN+rVV10 single point with band energies, 2 runs (8 atoms, bands at 1 k-point): 13 s (4×4×4 k-mesh) and 16 s (105 k-points) on 4 vCPUs (AMD EPYC).", "HSE06 single point with band energies (8 atoms, 4×4×4 k-mesh, bands at 3 k-points): 51 s on 16 vCPUs (AMD EPYC).", "HSE06 single point (8 atoms, 4×4×4 k-mesh): 62 s on 16 vCPUs (AMD EPYC).", "HSE06 single point, 2 runs (cell with vacuum): 70 s (24 atoms, 9 k-points) and 8.0 min (64 atoms, 4 k-points) on 16 vCPUs (AMD EPYC).", "Together these used 15 vCPU-hours.", "These runs were for 4 cuts of its faces together."]}}